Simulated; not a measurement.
{"what": "The least recoil energy that knocks Hf off a surface, as in sputtering and in the ion step of plasma atomic layer etching", "surface": "amorphous HfO₂ with 6.7 OH per nm², then modified (OH replaced by Br: 6 in the cell, or 5.0 per nm²)", "kick": "It's given to the Hf atom, along the outward normal.", "series": "Other records change the material, its ending, the modifier, its coverage, the kicked atoms or the angle.", "method": "Born–Oppenheimer molecular dynamics in plane-wave PAW DFT, with r²SCAN in VASP, a cutoff of 400 eV and no dipole correction. It has Γ alone, Gaussian smearing of 0.08 eV, whose free energy it follows, and the PAW files Br, H, Hf_pv and O.", "search": "The kicked atoms are given one common velocity, and the rest start still, at 0 K. Velocity Verlet moves them on VASP's forces, with no thermostat and a time step that keeps each move under about 0.1 Å. As bonds stretch, the electrons are solved again from spin-polarised starts, and a lower state is taken. A trial near the threshold then goes back to about where that state became the lower. The energy that it still gains is added to the outward motion of the kicked atoms and their ligands. A trial ends once the leading atom has turned back, or has come clear, with whatever it carries, by 2.5 Å more than the covalent radii's sum and at least 4 Å, or by 0.8 Å less once it's over the whole slab and pulled by under 0.2 eV/Å. One that does neither in 1.6 ps or 700 steps, or that nears the slab's next image, counts as not leaving. One that is clear counts as leaving if it has energy to spare. That is its kinetic energy along the normal, less the binding that remains and the numerical drift of the total energy, of which a hot molecule, or one with atoms that weren't kicked, is charged only its rise's share. The binding comes from the slab and the fragment calculated apart, each neutral and as it stands. Kicks are tried until one that takes it off and one that doesn't lie within 6%. That assumes that a stronger kick never does less, which can fail where the atom runs into others or can take them with it.", "limits": "This is one site and one direction, and counts only the first flight. What leaves is taken to be neutral, and the electrons stay in their lowest state that was found. Their total spin is free to change, which a real flight may be too quick for, and would then cost more. There are no vibrations, which would spread the threshold, and no spin–orbit coupling, which would lower it for a heavy open-shell atom. It isn't the ion energy at which sputtering begins, since an ion passes on only part of its energy, and that has to be turned outwards.", "check_against_measurements": "Three thresholds in r²SCAN were checked against electron-beam damage. A threshold's largest part is the energy to free an atom, which was checked by 24 elements' cohesive energies, without zero-point or spin–orbit terms. In r²SCAN those are a mean of 0.36 eV (6%) off, and the differences between elements 0.51 eV (25%), of which 94% have the right sign. The three thresholds meet the marks that were set beforehand, and those differences miss theirs, of 20%. Neither check has a surface of this sort, so it's unchecked.", "slab": "Hf₂₈Br₆H₈O₅₇, over 119 Å². The slab was cut from a glass that the learned potential PET-MAD-S 1.6 quenched from the melt, and that r²SCAN+rVV10 relaxed to zero stress. Its lower part is held, and carries three split water molecules. That potential placed the water, and annealed the slab, and r²SCAN+rVV10 then chose among several forms. Of the surface before its modification: This is one patch of 1.2 nm² of one glass, whose sites differ from each other and from other patches'. The modified layer is the lowest, in r²SCAN+rVV10 in our DFT code, of those that learned potentials proposed after 6,835 trial structures. A plasma leaves a layer that is less ordered, and often thicker. Its lattice is r²SCAN+rVV10's, from our DFT code. Its free atoms were relaxed in r²SCAN in VASP, to a largest force of 0.03 eV/Å.", "threshold_in_r²SCAN": {"no_threshold": "The search was stopped before any trial had given a result, for want of computing time."}, "the_kicked_atoms": {"about": "In r²SCAN, before the kick. Bonds are judged by distance, up to 1.25 times the covalent radii's sum, but none is counted between a compound's cations, and only one for an H on a non-metal. Bader's charges scatter by about 0.1 e between like atoms.", "kicked_mass_Da": 178.5, "depth_of_the_Hf_under_the_highest_atom_Å": 3.79, "bonds_to_the_rest_Å": {"Hf–O": [1.97, 1.98, 2.04, 2.2], "Hf–Br": [2.77, 2.95, 3.05]}, "in_the_way": "Going straight, a kicked Hf would pass 2.41 Å from Br 97. They're 2.95 Å apart at rest, and their covalent radii sum to 2.95. So it probably has to squeeze past, and the threshold may not be a measure of its bonds alone.", "Bader_charges_e": {"the_kicked_Hf": 2.52, "mean_of_the_atoms_that_hold_it": {"Br": -0.63, "O": -1.3}}, "the_slab's_gap_on_these_k_points_eV": 4.01}, "frozen_removal_energy": {"about": "The energy to take the kicked atoms far away with every atom frozen, theirs and the slab's, as single points on the r²SCAN structure. The slab and the free atoms are each neutral, and each the lowest that a few starting spins led to. The other methods start from r²SCAN's electronic states, and only rVV10 has long-range dispersion. Nothing relaxes, so it's more than a desorption energy.", "eV": {"r²SCAN": 22.93, "r²SCAN+rVV10": 23.25, "PBEsol": 22.71, "RPBE": 20.46, "HSE06": 23.16}, "the_methods": "agree that it costs energy", "spread_eV": 2.78, "spread_%_of_r²SCAN's": 12.1, "moments_in_r²SCAN_μB": {"free Hf": 2, "the slab that is left": 4.0}}, "tests_of_the_method": {"The frozen removal energy in r²SCAN on a shifted 2×2 mesh": {"eV": 23.0, "difference_eV": 0.07, "difference_%": 0.3}}, "structure": {"about": "In Å, with atoms counted from 0.", "cell": [[11.045, 0.0, 0.0], [-0.301, 10.819, 0.0], [0.0, 0.0, 27.8]], "symbols": ["O", "O", "O", "Hf", "Hf", "O", "O", "O", "Hf", "O", "Hf", "Hf", "O", "O", "O", "O", "O", "Hf", "O", "Hf", "Hf", "O", "O", "O", "O", "O", "O", "Hf", "O", "O", "Hf", "O", "Hf", "Hf", "O", "Hf", "O", "O", "O", "Hf", "O", "H", "H", "O", "H", "H", "O", "H", "H", "O", "Hf", "O", "O", "O", "O", "O", "Hf", "Hf", "O", "O", "Hf", "O", "O", "Hf", "O", "O", "O", "O", "Hf", "O", "Hf", "O", "Hf", "O", "O", "O", "O", "Hf", "O", "Hf", "O", "Hf", "Hf", "O", "O", "O", "Hf", "O", "O", "O", "Hf", "H", "H", "Br", "Br", "Br", "Br", "Br", "Br"], "positions": [[4.261, 1.958, 4.916], [9.528, 8.735, 4.066], [10.165, 4.413, 4.75], [1.026, 4.792, 4.981], [-0.088, 9.996, 4.558], [4.146, 7.474, 2.655], [6.901, 8.256, 4.61], [1.971, 3.436, 3.627], [3.057, 7.979, 4.209], [5.046, 4.194, 6.951], [2.333, 1.742, 4.914], [5.618, 2.347, 6.356], [9.872, 0.572, 5.287], [7.57, 2.533, 5.751], [1.544, 9.102, 3.87], [0.983, 5.385, 6.872], [2.018, 6.307, 4.3], [8.725, 8.243, 5.782], [9.403, 6.454, 6.39], [8.717, 4.309, 6.109], [5.617, 9.168, 6.042], [10.53, 9.066, 6.431], [4.279, 2.08, 8.061], [5.564, 0.263, 6.567], [1.72, 0.124, 5.932], [3.958, 7.954, 6.117], [6.887, 7.56, 6.973], [8.797, 1.012, 6.78], [7.66, 9.826, 6.836], [9.74, 2.813, 7.216], [-0.152, 6.857, 7.828], [7.726, 4.499, 7.956], [0.732, 10.249, 7.7], [0.517, 3.438, 7.92], [1.548, 3.061, 6.13], [6.206, 5.764, 7.69], [1.466, 8.172, 7.661], [6.846, 1.814, 8.203], [5.192, 9.052, 8.168], [3.387, 7.977, 8.179], [6.962, 5.309, 5.578], [6.879, 6.044, 4.958], [6.892, 8.544, 3.691], [1.034, 0.885, 3.479], [0.503, 1.544, 3.021], [2.618, 3.776, 3.006], [4.565, 9.685, 4.312], [4.377, 10.627, 4.22], [3.936, 6.808, 2.0], [4.175, 6.142, 8.397], [4.044, 3.925, 8.782], [9.383, 8.097, 8.794], [9.974, 0.171, 8.228], [10.333, 5.079, 8.684], [5.781, 4.345, 9.603], [2.819, 10.199, 8.578], [5.158, 0.302, 8.661], [7.37, 8.706, 8.748], [1.007, 1.47, 8.319], [3.781, 2.95, 10.758], [7.431, 3.191, 9.571], [-0.011, 3.12, 10.035], [0.42, 6.944, 9.939], [4.783, 5.355, 13.331], [6.733, 6.888, 9.429], [0.443, 9.909, 9.695], [4.395, 0.316, 10.588], [6.653, 10.426, 9.568], [10.752, 1.057, 9.941], [8.293, 4.765, 10.718], [10.336, 5.087, 10.696], [8.83, 1.748, 10.18], [2.242, 10.142, 10.702], [2.099, 4.035, 9.178], [6.523, 1.899, 11.025], [7.935, 8.678, 10.886], [3.028, 8.172, 10.236], [10.166, 8.588, 10.73], [6.274, 6.332, 12.628], [7.576, 6.623, 11.223], [5.677, 3.545, 12.914], [7.934, 0.232, 11.153], [4.8, 1.764, 11.972], [1.555, 1.169, 11.037], [9.589, 10.52, 11.283], [1.159, 5.101, 11.566], [1.799, 3.203, 11.099], [9.566, 6.806, 11.638], [3.784, 5.826, 11.492], [0.955, 8.696, 11.817], [1.928, 6.98, 11.418], [4.403, 6.045, 10.774], [6.643, 3.558, 12.831], [-0.786, 3.251, 12.882], [5.378, 5.415, 15.766], [6.885, 0.166, 13.525], [3.403, -0.229, 13.293], [2.87, 3.207, 13.666], [2.653, 6.941, 14.027]], "held_atoms": [0, 1, 2, 3, 4, 5, 6, 7, 8, 9, 10, 11, 12, 13, 14, 15, 16, 17, 18, 19, 20, 21, 22, 23, 24, 25, 26, 27, 28, 29, 30, 31, 32, 33, 34, 35, 36, 37, 38, 39, 40, 41, 42, 43, 44, 45, 46, 47, 48], "kicked_atoms": [82], "direction_of_the_kick": [0, 0, 1]}, "run_times": ["r²SCAN relaxation in VASP (99 atoms): 842 s on 16 vCPUs (AMD EPYC).", "single point in VASP (r²SCAN), 4 runs (98 to 99 atoms): 312 to 2,090 s each on 16 vCPUs (AMD EPYC, Intel Xeon).", "single points of a free atom or molecule in VASP, in several spin states (r²SCAN) (1 atoms): 712 s on 16 vCPUs (Intel Xeon).", "single points in VASP (r²SCAN, r²SCAN+rVV10, PBEsol, RPBE), 2 runs (98 to 99 atoms): 376 to 2,503 s each on 16 vCPUs (AMD EPYC).", "single points of a free atom or molecule in VASP, in several spin states (r²SCAN, r²SCAN+rVV10, PBEsol, RPBE) (1 atoms): 642 s on 16 vCPUs (AMD EPYC).", "r²SCAN single point in VASP, with Bader's charges by critic2 (99 atoms): 239 s on 16 vCPUs (AMD EPYC).", "single points in VASP (r²SCAN, HSE06), 2 runs (98 to 99 atoms): 973 to 4,165 s each on 16 vCPUs (AMD EPYC, Intel Xeon).", "single points of a free atom or molecule in VASP, in several spin states (r²SCAN, HSE06) (1 atoms): 798 s on 16 vCPUs (Intel Xeon)."]}